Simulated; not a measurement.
{"series": "Monolayers with Ti on the site of a cation beside O on the site of an anion", "what_changes": "the host", "about": "These values are gathered from the members' own records, and the series may have further members that aren't given here. A pair of members is compared in the methods that have both. The methods disagree on it if two put it in opposite orders, each by more than any stated margin, and it's otherwise too close to tell if one is within that margin. Signs are counted likewise. A percentage is null where the mean size is within the margin. Agreement between methods doesn't show that they're right.", "quantities": [{"quantity": "the neutral defect's formation energy, with every element from its own phase, in eV", "methods_and_checks": ["Plane-wave DFT, of single defects or pairs in free-standing monolayers, in cells of 72 to 252 sites at Γ, with no spin–orbit coupling. Each charge's lowest shape and spin was searched for, and charged cells are corrected to a lone defect. HSE06, r²SCAN+rVV10 and rev-vdW-DF2 are relaxed on their own lattices. The screened hybrid, whose exact exchange follows the sheet's screening, is a single point on HSE06's structure. X_Y is X on a site of Y, v a vacancy, ad an adatom and i an interstitial. The levels missed their lab check, by about 15% of the gap against 12 that were measured on substrates, and ordered those no better than chance. HSE06's type of doping was right in 24 of 26 cases. No formation energy was checked against a measurement."], "members": [{"member": "Ti_Mo–O_S in MoS₂", "HSE06": -1.46, "r²SCAN+rVV10": -2.01, "rev-vdW-DF2": -1.88}, {"member": "Ti_W–O_Se in WSe₂", "HSE06": -2.4, "r²SCAN+rVV10": -2.99, "rev-vdW-DF2": -2.87}, {"member": "Ti_Mo–O_Se in MoSe₂", "HSE06": -1.89, "r²SCAN+rVV10": -2.41, "rev-vdW-DF2": -2.34}, {"member": "Ti_Mo–O_Te in MoTe₂", "note": "At the charge 0, r²SCAN+rVV10 has another shape or spin than HSE06, and rev-vdW-DF2 starts from that.", "HSE06": -2.52, "r²SCAN+rVV10": -2.98, "rev-vdW-DF2": -2.88}, {"member": "Ti_Hf–O_S in HfS₂", "HSE06": -1.12, "r²SCAN+rVV10": -1.36, "rev-vdW-DF2": -1.51}], "agreement": {"margin": 0.1, "all methods": {"on_each_member's_sign": {"agree": 5, "disagree": 0}, "on_each_pair's_order": {"agree": 9, "disagree": 0, "too_close_to_tell": 1}}, "r²SCAN+rVV10 against HSE06": {"on_each_member's_sign": {"agree": 5, "disagree": 0}, "on_each_pair's_order": {"agree": 9, "disagree": 0, "too_close_to_tell": 1}, "mean_difference": -0.472, "mean_absolute_difference_as_percent_of_the_mean_size": 25.1, "mean_absolute_difference_in_changes_between_members_as_percent_of_their_mean_size": 21.1}, "rev-vdW-DF2 against HSE06": {"on_each_member's_sign": {"agree": 5, "disagree": 0}, "on_each_pair's_order": {"agree": 9, "disagree": 0, "too_close_to_tell": 1}, "mean_difference": -0.418, "mean_absolute_difference_as_percent_of_the_mean_size": 22.3, "mean_absolute_difference_in_changes_between_members_as_percent_of_their_mean_size": 7.5}}}, {"quantity": "the (+1/0) level, in eV above the middle of each method's own gap", "methods_and_checks": ["Plane-wave DFT, of single defects or pairs in free-standing monolayers, in cells of 72 to 252 sites at Γ, with no spin–orbit coupling. Each charge's lowest shape and spin was searched for, and charged cells are corrected to a lone defect. HSE06, r²SCAN+rVV10 and rev-vdW-DF2 are relaxed on their own lattices. The screened hybrid, whose exact exchange follows the sheet's screening, is a single point on HSE06's structure. X_Y is X on a site of Y, v a vacancy, ad an adatom and i an interstitial. The levels missed their lab check, by about 15% of the gap against 12 that were measured on substrates, and ordered those no better than chance. HSE06's type of doping was right in 24 of 26 cases. No formation energy was checked against a measurement."], "members": [{"member": "Ti_Mo–O_S in MoS₂", "note": "HSE06's gap is 2.22 eV.", "HSE06": -1.15, "screened hybrid": -1.13, "r²SCAN+rVV10": -1.13}, {"member": "Ti_W–O_Se in WSe₂", "note": "HSE06's gap is 2.08 eV. The defect overlaps its images, so this value depends on the cell's size. In r²SCAN+rVV10 it moves by -0.15 eV from Γ to the zone's boundary.", "HSE06": -1.18, "screened hybrid": -1.15, "r²SCAN+rVV10": -1.07}, {"member": "Ti_Mo–O_Se in MoSe₂", "note": "HSE06's gap is 1.98 eV.", "HSE06": -1.05, "screened hybrid": -1.02, "r²SCAN+rVV10": -0.98}, {"member": "Ti_Mo–O_Te in MoTe₂", "note": "HSE06's gap is 1.57 eV. At the charge +1, r²SCAN+rVV10 has another shape or spin than HSE06, and rev-vdW-DF2 starts from that. At the charge 0, r²SCAN+rVV10 has another shape or spin than HSE06, and rev-vdW-DF2 starts from that.", "HSE06": -0.82, "screened hybrid": -0.8, "r²SCAN+rVV10": -0.77}, {"member": "Ti_Hf–O_S in HfS₂", "note": "No such level was found in or near the gap, though a (+2/0) level was."}], "agreement": {"margin": 0.1, "all methods": {"on_each_member's_sign": {"agree": 4, "disagree": 0}, "on_each_pair's_order": {"agree": 3, "disagree": 0, "too_close_to_tell": 3}}, "screened hybrid against HSE06": {"on_each_member's_sign": {"agree": 4, "disagree": 0}, "on_each_pair's_order": {"agree": 4, "disagree": 0, "too_close_to_tell": 2}, "mean_difference": 0.025, "mean_absolute_difference_as_percent_of_the_mean_size": 2.4, "mean_absolute_difference_in_changes_between_members_as_percent_of_their_mean_size": 3.4}, "r²SCAN+rVV10 against HSE06": {"on_each_member's_sign": {"agree": 4, "disagree": 0}, "on_each_pair's_order": {"agree": 3, "disagree": 0, "too_close_to_tell": 3}, "mean_difference": 0.0625, "mean_absolute_difference_as_percent_of_the_mean_size": 6.0, "mean_absolute_difference_in_changes_between_members_as_percent_of_their_mean_size": 24.6}}}, {"quantity": "the (0/-1) level, in eV above the middle of each method's own gap", "methods_and_checks": ["Plane-wave DFT, of single defects or pairs in free-standing monolayers, in cells of 72 to 252 sites at Γ, with no spin–orbit coupling. Each charge's lowest shape and spin was searched for, and charged cells are corrected to a lone defect. HSE06, r²SCAN+rVV10 and rev-vdW-DF2 are relaxed on their own lattices. The screened hybrid, whose exact exchange follows the sheet's screening, is a single point on HSE06's structure. X_Y is X on a site of Y, v a vacancy, ad an adatom and i an interstitial. The levels missed their lab check, by about 15% of the gap against 12 that were measured on substrates, and ordered those no better than chance. HSE06's type of doping was right in 24 of 26 cases. No formation energy was checked against a measurement."], "members": [{"member": "Ti_Mo–O_S in MoS₂", "note": "HSE06's gap is 2.22 eV.", "HSE06": -0.18, "screened hybrid": -0.15, "r²SCAN+rVV10": -0.09, "rev-vdW-DF2": -0.09}, {"member": "Ti_W–O_Se in WSe₂", "note": "HSE06's gap is 2.08 eV.", "HSE06": -0.32, "screened hybrid": -0.3, "r²SCAN+rVV10": -0.26, "rev-vdW-DF2": -0.24}, {"member": "Ti_Mo–O_Se in MoSe₂", "note": "HSE06's gap is 1.98 eV.", "HSE06": -0.22, "screened hybrid": -0.2, "r²SCAN+rVV10": -0.17, "rev-vdW-DF2": -0.16}, {"member": "Ti_Mo–O_Te in MoTe₂", "note": "HSE06's gap is 1.57 eV. At the charge 0, r²SCAN+rVV10 has another shape or spin than HSE06, and rev-vdW-DF2 starts from that.", "HSE06": -0.16, "screened hybrid": -0.14, "r²SCAN+rVV10": -0.14, "rev-vdW-DF2": -0.12}, {"member": "Ti_Hf–O_S in HfS₂", "note": "HSE06's gap is 2.18 eV.", "HSE06": 0.46, "screened hybrid": 0.5, "r²SCAN+rVV10": 0.62, "rev-vdW-DF2": 0.64}], "agreement": {"margin": 0.1, "all methods": {"on_each_member's_sign": {"agree": 4, "disagree": 0, "too_close_to_tell": 1}, "on_each_pair's_order": {"agree": 6, "disagree": 0, "too_close_to_tell": 4}}, "screened hybrid against HSE06": {"on_each_member's_sign": {"agree": 5, "disagree": 0}, "on_each_pair's_order": {"agree": 6, "disagree": 0, "too_close_to_tell": 4}, "mean_difference": 0.026, "mean_absolute_difference_as_percent_of_the_mean_size": 9.7, "mean_absolute_difference_in_changes_between_members_as_percent_of_their_mean_size": 3.1}, "r²SCAN+rVV10 against HSE06": {"on_each_member's_sign": {"agree": 4, "disagree": 0, "too_close_to_tell": 1}, "on_each_pair's_order": {"agree": 6, "disagree": 0, "too_close_to_tell": 4}, "mean_difference": 0.076, "mean_absolute_difference_as_percent_of_the_mean_size": 28.4, "mean_absolute_difference_in_changes_between_members_as_percent_of_their_mean_size": 19.8}, "rev-vdW-DF2 against HSE06": {"on_each_member's_sign": {"agree": 4, "disagree": 0, "too_close_to_tell": 1}, "on_each_pair's_order": {"agree": 6, "disagree": 0, "too_close_to_tell": 4}, "mean_difference": 0.09, "mean_absolute_difference_as_percent_of_the_mean_size": 33.6, "mean_absolute_difference_in_changes_between_members_as_percent_of_their_mean_size": 19.1}}}]}